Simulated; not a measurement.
{"formula": "LaHfO2N", "space_group": "I2_12_12_1", "property": "electric field gradients and quadrupole couplings", "method": {"name": "r²SCAN", "program": "dft", "known_error": "In our tests on 74 crystals, 83 quadrupole couplings of various elements lay typically 10% from the measured ones, and within 25% four times in five, though small ones can be far off."}, "notes": ["The gradients are for atoms at rest. Vzz is the tensor's principal value of largest size. A coupling is the size of eQVzz/h, for the isotope's tabulated quadrupole moment Q (Stone, IAEA, INDC(NDS)-0833, 2021). A site's number counts its element's sites in the structure's order.", "Spin–orbit coupling is left out, which can move the gradients at and beside Hf. In our tests it moved some heavy elements' by next to nothing, and Bi's in Bi₂Se₃ by over half.", "The remaining notes are on the crystal's structure and ground state.", "The gap in r²SCAN is typically 20 to 30% too narrow, by our tests."], "caution": "Some of these results are doubtful; see the notes after them.", "structure": {"cell": {"a": 5.856, "b": 5.864, "c": 8.102}, "sites": [["La", "4a", 0.2302, 0, 0.25], ["Hf", "4b", 0.25, 0.5156, 0], ["O", "4a", 0.6464, 0, 0.25], ["O", "4c", 0, 0.25, 0.055], ["N", "4c", 0, 0.25, 0.4389]], "relaxed_in": "r²SCAN", "starting_structure": "a guess, made by putting other elements into another crystal's structure, and relaxing or resizing it with learned potentials"}, "values": {"sites": {"La": {"Vzz_1e21_V_per_m2": 12.7, "asymmetry": 0.92, "isotope": "139La", "quadrupole_coupling_size_MHz": 63.1, "highest_NQR_line_MHz": 12.3}, "Hf": {"Vzz_1e21_V_per_m2": -12.8, "asymmetry": 0.76, "isotope": "177Hf", "quadrupole_coupling_size_MHz": 1039, "highest_NQR_line_MHz": 209}, "O1": {"Vzz_1e21_V_per_m2": 1.34, "asymmetry": 0.54, "isotope": "17O", "quadrupole_coupling_size_MHz": 0.83, "highest_NQR_line_MHz": 0.237}, "O2": {"Vzz_1e21_V_per_m2": -0.99, "asymmetry": 0.79, "isotope": "17O", "quadrupole_coupling_size_MHz": 0.611, "highest_NQR_line_MHz": 0.167}, "N": {"Vzz_1e21_V_per_m2": -2.87, "asymmetry": 0.04, "Vzz_axis": "at 14° to its shortest bond (to Hf)", "isotope": "14N", "quadrupole_coupling_size_MHz": 1.42, "highest_NQR_line_MHz": 1.08}}}, "ground_state": {"method": "r²SCAN", "program": "dft", "energy_above_hull_meV_per_atom": 4, "magnetic_order": "none"}, "notes_on_the_results": {"notes": ["Among the atoms of N, Vzz lies along 2 different directions.", "By Löwdin's projections, N's p orbital along the axis of Vzz holds 1.48 electrons, and the two across it 1.38 each on average. These counts move charge from anions to cations, so they compare only between sites with like neighbours, and to about 0.03 electron. In our tests an imbalance of under 0.2 electron followed the gradient poorly.", "Where the asymmetry is near 1, Vzz's sign and axis say little."]}, "run_times": {"this_property": ["r²SCAN single point with electric field gradients (10 atoms, 300 k-points): 13 s on 4 vCPUs (AMD EPYC).", "r²SCAN single point (10 atoms, 300 k-points): 21 s on 4 vCPUs (AMD EPYC).", "Together these used 2.3 vCPU-minutes."]}}